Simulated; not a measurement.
{"material": "Im-3m K(110) on I4/mmm ZrH₂(101)", "family": "joints between two conductors", "design": {"substrate": "ZrH2", "film": "K", "fit": 1}, "method": "One abrupt interface between two stoichiometric slabs in vacuum, at 0 K, with the film strained to the substrate. Indices are on the axes of each space group's standard setting. Each crystal was relaxed beforehand in r²SCAN+rVV10 in VASP. The learned potential PET-MAD ranked its faces and endings, and with D3 chose the arrangement, and but for magnetic metals and some other magnets set the film's thinning and inner displacements and each slab's far face, which DFT holds as they are. r²SCAN+rVV10 in our DFT code (PAW, 480 eV, dipole correction) relaxed up to 6 Å on each side of the interface, and the same atoms of each slab alone, for up to three pairs of endings. The values are those of the pair with the highest work of separation less the cost of its two cuts, which is the potential's less what the bare slabs gain in DFT.", "check_against_measurements": {"summary": "The works were compared with published values for 30 pairs. The 6 pairs of solid elements, whose values rest on estimated surface energies, were 0.27 J/m² off (root mean square), but the 24 of a metal on a carbide, nitride or boride, mostly measured as liquid drops and then raised by 28% (the median by which the solid metals' calculated surface energies exceed their liquids' measured surface tensions), were 1.3 J/m² too high on average, and their differences hardly beat predicting none (1.15 against 1.26 J/m²). The work functions of 41 faces, nearly all of elements, were 0.31 eV off, and 0.11 eV too low on average. Works between other compounds, and the distance, are unchecked. About a fifth of the library was added after this comparison: most of its magnets, ordered alloys and semimetals, every crystal of over 24 atoms, and those with Pr, Nd or a noble gas.", "properties": {"work of separation": {"bar": "missed, with an error in a change of 1.18 J/m², against a bar of 0.45 and 1.44 for predicting no change", "least_change_taken_as_resolved": "1.45 J/m²"}, "contact potential": {"bar": "missed, with an error in a change of 0.41 eV, against a bar of 0.30 and 0.82 for predicting no change", "least_change_taken_as_resolved": "0.45 eV"}}}, "warnings": ["Nothing tests how far the two crystals would react in time, or whether this interface could be grown. Other faces, endings or oxygen contents can give very different values."], "substrate": {"formula": "ZrH2", "space_group": "I4/mmm", "lattice_lengths_A": [3.508, 3.508, 4.443], "face": "(101)", "cells_in_the_ending": 1, "outer_planes_before_relaxing": "H, Zr at 0.7 Å, H at 1.4 Å, H at 2.8 Å", "on_the_relaxed_bare_face": "each element's outermost atom lies at a depth of 0.0 Å for H and 0.9 Å for Zr", "bare_work_function_eV": 3.81}, "film": {"formula": "K", "space_group": "Im-3m", "lattice_lengths_A": [5.304, 5.304, 5.304], "face": "(110)", "cells_in_the_ending": 1, "outer_planes_before_relaxing": "K, K at 3.8 Å", "note": "The lattice lengths are the unstrained crystal's, and the bare levels the strained film's.", "bare_work_function_eV": 2.42}, "fit": "4 cells of K(110) on 8 of ZrH₂(101), with [1-11] along [1-2-1], in 79.4 Å² and 112 atoms; the film is strained by +2.9% and −3.0% in the plane and −0.5% along its normal", "values": {"work_of_separation_J_per_m2": 0.66, "shortest_distance_across_A": 2.67, "contact_potential_eV": -1.39}, "standard_errors": {}, "definitions": {"work_of_separation_J_per_m2": "The energy to part the interface into two relaxed slabs, with the film still strained.", "shortest_distance_across_A": "The shortest distance between an atom of the substrate and one of the film.", "contact_potential_eV": "The film's work function less the substrate's, on the bare faces that join."}, "search": ["the learned potential PET-MAD, with D3's dispersion, relaxed 32 placings, and has a work of separation of 0.50 J/m² for this one", "ZrH₂ ends, before relaxing and in one cell of its face, in H, Zr at 0.7 Å, H at 1.4 Å, H at 2.8 Å"], "other_endings": [], "bonding": "shortest distance across 2.67 Å (K–H, the film's atom first); contacts within 1.17 times their covalent radii and 0.7 Å of both atoms' shortest: K–H 1.3 per nm² at 2.67 Å, K–Zr 3.8 per nm² at 3.54–3.62 Å", "structure": {"cell_A": [[-1.117, 8.946, 0.0], [-8.508, -2.982, 0.0], [0.0, 0.0, 38.4]], "symbols": "H Zr H H Zr H H Zr H H Zr H H Zr H H Zr H H Zr H H Zr H H Zr H H Zr H H Zr H H Zr H H Zr H H Zr H H Zr H H Zr H H Zr H H Zr H H Zr H H Zr H H Zr H H Zr H H Zr H H Zr H H Zr H H Zr H H Zr H H Zr H H Zr H H Zr H H Zr H H Zr H K K K K K K K K K K K K K K K K", "substrate_atoms": 96, "positions_from_the_learned_potential_A": [[-5.73, 1.49, 7.42], [-7.36, 2.5, 8.29], [-4.23, 0.55, 8.95], [-7.59, 2.63, 10.32], [-4.45, 0.69, 11.07], [-6.11, 1.72, 11.75], [-4.64, 0.81, 13.13], [-6.31, 1.85, 13.8], [-7.97, 2.88, 14.58], [-6.48, 1.96, 15.92], [-6.68, 0.01, 16.57], [-4.99, 0.99, 17.47], [-7.21, 4.47, 7.42], [-8.85, 5.48, 8.29], [-5.71, 3.53, 8.95], [-9.07, 5.62, 10.32], [-5.93, 3.67, 11.07], [-7.6, 4.7, 11.75], [-6.11, 3.79, 13.13], [-7.77, 4.82, 13.8], [-9.44, 5.85, 14.55], [-7.92, 4.92, 15.93], [-8.16, 2.98, 16.64], [-6.42, 3.98, 17.44], [-2.4, 1.49, 7.42], [-4.03, 2.5, 8.29], [-0.9, 0.55, 8.95], [-4.26, 2.63, 10.32], [-1.12, 0.69, 11.07], [-2.78, 1.72, 11.75], [-1.31, 0.8, 13.12], [-2.97, 1.83, 13.79], [-4.63, 2.87, 14.57], [-3.14, 1.93, 15.91], [-3.32, -0.0, 16.63], [-1.58, 0.99, 17.47], [-3.88, 4.47, 7.42], [-5.52, 5.48, 8.29], [-2.38, 3.53, 8.95], [-5.74, 5.62, 10.32], [-2.6, 3.67, 11.07], [-4.27, 4.7, 11.75], [-2.79, 3.79, 13.13], [-4.45, 4.83, 13.81], [-6.11, 5.86, 14.58], [-4.61, 4.93, 15.95], [-4.8, 2.97, 16.59], [-3.09, 3.96, 17.5], [-5.36, 7.45, 7.42], [-5.88, -0.49, 8.29], [-3.87, 6.52, 8.95], [-6.11, -0.35, 10.32], [-4.08, 6.65, 11.07], [-4.63, -1.26, 11.75], [-4.27, 6.77, 13.13], [-4.81, -1.14, 13.8], [-6.48, -0.11, 14.54], [-4.98, -1.03, 15.94], [-6.28, 5.97, 16.63], [-4.6, 6.99, 17.51], [-7.58, -1.49, 7.42], [-0.7, 2.5, 8.29], [-7.2, 6.52, 8.95], [-0.93, 2.63, 10.32], [-7.41, 6.65, 11.07], [-7.96, -1.26, 11.75], [-6.48, -2.18, 13.12], [-8.15, -1.14, 13.78], [-1.31, 2.87, 14.54], [-8.32, -1.04, 15.88], [-9.59, 5.97, 16.57], [-6.79, -1.94, 17.46], [-9.06, 1.49, 7.42], [-2.19, 5.48, 8.29], [-7.56, 0.55, 8.95], [-2.41, 5.62, 10.32], [-7.78, 0.69, 11.07], [-0.94, 4.7, 11.75], [-7.97, 0.81, 13.12], [-1.13, 4.83, 13.81], [-2.79, 5.86, 14.6], [-1.3, 4.94, 15.95], [-1.49, 2.97, 16.56], [-8.31, 0.98, 17.46], [-2.03, 7.45, 7.42], [-2.55, -0.49, 8.29], [-9.04, 3.53, 8.95], [-2.78, -0.35, 10.32], [-9.26, 3.67, 11.07], [-2.42, 7.69, 11.75], [-0.94, 6.78, 13.13], [-2.61, 7.8, 13.81], [-3.15, -0.12, 14.58], [-2.77, 7.91, 15.95], [-2.96, 5.97, 16.66], [-1.27, 7.0, 17.5], [-7.55, -2.08, 30.98], [-2.15, 7.98, 27.25], [-7.52, -2.18, 23.56], [-2.22, 8.36, 19.97], [-8.11, 2.39, 30.98], [-1.59, 3.51, 27.25], [-8.07, 2.29, 23.69], [-1.39, 4.06, 19.99], [-4.14, 6.12, 30.98], [-6.13, 4.25, 27.25], [-4.08, 6.17, 23.52], [-6.22, 3.9, 20.06], [-3.58, 1.64, 30.98], [-5.57, -0.22, 27.25], [-3.56, 1.71, 23.46], [-5.56, -0.59, 19.97]], "relaxed_positions_A": [[-5.73, 1.49, 7.42], [-7.36, 2.5, 8.29], [-4.23, 0.55, 8.95], [-7.59, 2.63, 10.32], [-4.45, 0.69, 11.07], [-6.11, 1.72, 11.75], [-4.68, 0.83, 13.13], [-6.36, 1.88, 13.8], [-8.02, 2.91, 14.56], [-6.51, 1.98, 15.91], [-6.7, 0.03, 16.55], [-5.0, 1.0, 17.4], [-7.21, 4.47, 7.42], [-8.85, 5.48, 8.29], [-5.71, 3.53, 8.95], [-9.07, 5.62, 10.32], [-5.93, 3.67, 11.07], [-7.6, 4.7, 11.75], [-6.15, 3.82, 13.13], [-7.83, 4.85, 13.8], [-9.5, 5.88, 14.53], [-7.96, 4.94, 15.91], [-8.18, 3.0, 16.61], [-6.45, 4.01, 17.38], [-2.4, 1.49, 7.42], [-4.03, 2.5, 8.29], [-0.9, 0.55, 8.95], [-4.26, 2.63, 10.32], [-1.12, 0.69, 11.07], [-2.78, 1.72, 11.75], [-1.35, 0.83, 13.13], [-3.03, 1.87, 13.79], [-4.69, 2.9, 14.55], [-3.17, 1.95, 15.9], [-3.35, 0.01, 16.58], [-1.64, 1.0, 17.39], [-3.88, 4.47, 7.42], [-5.52, 5.48, 8.29], [-2.38, 3.53, 8.95], [-5.74, 5.62, 10.32], [-2.6, 3.67, 11.07], [-4.27, 4.7, 11.75], [-2.83, 3.81, 13.13], [-4.5, 4.85, 13.81], [-6.17, 5.88, 14.55], [-4.65, 4.94, 15.92], [-4.83, 2.98, 16.58], [-3.12, 3.99, 17.41], [-5.36, 7.45, 7.42], [-5.88, -0.49, 8.29], [-3.87, 6.52, 8.95], [-6.11, -0.35, 10.32], [-4.08, 6.65, 11.07], [-4.63, -1.26, 11.75], [-4.31, 6.79, 13.13], [-4.87, -1.11, 13.8], [-6.54, -0.08, 14.52], [-5.02, -1.01, 15.9], [-6.31, 5.99, 16.59], [-4.62, 7.01, 17.42], [-7.58, -1.49, 7.42], [-0.7, 2.5, 8.29], [-7.2, 6.52, 8.95], [-0.93, 2.63, 10.32], [-7.41, 6.65, 11.07], [-7.96, -1.26, 11.75], [-6.52, -2.15, 13.13], [-8.21, -1.11, 13.79], [-1.36, 2.9, 14.52], [-8.35, -1.02, 15.89], [-9.63, 5.98, 16.56], [-6.81, -1.93, 17.39], [-9.06, 1.49, 7.42], [-2.19, 5.48, 8.29], [-7.56, 0.55, 8.95], [-2.41, 5.62, 10.32], [-7.78, 0.69, 11.07], [-0.94, 4.7, 11.75], [-8.01, 0.84, 13.13], [-1.18, 4.86, 13.8], [-2.84, 5.89, 14.56], [-1.33, 4.95, 15.91], [-1.51, 2.98, 16.54], [-8.35, 1.01, 17.39], [-2.03, 7.45, 7.42], [-2.55, -0.49, 8.29], [-9.04, 3.53, 8.95], [-2.78, -0.35, 10.32], [-9.26, 3.67, 11.07], [-2.42, 7.69, 11.75], [-0.98, 6.8, 13.13], [-2.66, 7.83, 13.8], [-3.21, -0.08, 14.54], [-2.79, 7.92, 15.91], [-3.0, 5.98, 16.61], [-1.3, 7.01, 17.43], [-7.54, -2.09, 31.01], [-2.13, 7.98, 27.29], [-7.52, -2.15, 23.65], [-2.21, 8.34, 19.94], [-8.09, 2.39, 31.01], [-1.57, 3.51, 27.29], [-8.08, 2.32, 23.72], [-1.49, 3.95, 19.94], [-4.12, 6.11, 31.01], [-6.11, 4.25, 27.29], [-4.09, 6.16, 23.59], [-6.13, 3.98, 20.03], [-3.56, 1.64, 31.01], [-5.55, -0.22, 27.29], [-3.54, 1.68, 23.54], [-5.56, -0.53, 19.93]], "largest_force_eV_per_A": 0.027}, "run_times": ["structure search with the learned potential PET-MAD and D3 (112 atoms): 261 s on 16 vCPUs (AMD EPYC).", "r²SCAN+rVV10 relaxation of a slab in our DFT code, 2 runs (96 to 112 atoms): 59 to 174 s each on 16 vCPUs (AMD EPYC).", "r²SCAN+rVV10 single point of a slab in our DFT code, 2 runs (96 to 112 atoms): 74 to 94 s each on 16 vCPUs (AMD EPYC, Intel Xeon).", "r²SCAN+rVV10 relaxation of a slab in our DFT code (16 atoms): 45 s on 16 vCPUs (AMD EPYC).", "r²SCAN+rVV10 single point of a slab in our DFT code (16 atoms): 26 s on 16 vCPUs (AMD EPYC)."]}